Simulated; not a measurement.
{"formula": "Fe2O3", "space_group": "R-3c", "property": "the elastic constants, and the bulk, shear and Young's moduli", "method": {"name": "small strains, starting from the crystal as relaxed in revPBE", "program": "our DFT code", "run_in": "revPBE", "as_run": ["Our DFT code strained the relaxed crystal, in revPBE."], "in_general": "The cell is strained slightly along each independent direction, its atoms are relaxed, and the elastic constants are read from the stresses, in the ground state's own method and magnetic order. The moduli are Hill's means for a dense polycrystal at 0 K. They say how a perfect crystal gives at first, and nothing of when it yields or breaks. Our DFT code, VASP or ABINIT gives the forces and stresses, and our own scripts fit the constants to them. Outside our DFT code they also relax the atoms, and they correct VASP's stress for its cutoff."}, "notes": ["Our DFT code strained the relaxed crystal, in revPBE."], "values": {"bulk_modulus_in_GPa": 163, "shear_modulus_in_GPa": 64, "Young's_modulus_in_GPa": 170}, "structure": {"cell": {"a": 5.051, "c": 13.993}, "sites": [["Fe", "12c", 0, 0, 0.1435], ["O", "18e", 0.31, 0, 0.25]], "relaxed_in": "revPBE", "starting_structure": "a measured one from the Crystallography Open Database"}, "notes_on_the_results": {"notes": ["Elastic constants in GPa (atoms relaxed under strains of about 1%, x along a and y in the plane of a and b): C₁₁ = 273, C₁₂ = 132, C₁₃ = 103, C₃₃ = 249, C₄₄ = 55.4, C₁₄ = 15.0.", "A polycrystal, by Hill's mean: bulk modulus 163 GPa, shear modulus 64.3 GPa, Young's modulus 170 GPa, Poisson's ratio 0.33."]}, "run_times": {"this_calculation": ["Our DFT code, revPBE relaxation in a fixed cell for the elastic constants, 5 runs (10 atoms, 448 k-points, spin-polarised): from 8 s (2 steps) to 56 s (5 steps) on 16 vCPUs, summing to 2.6 min."]}}